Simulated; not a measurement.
{"formula": "Nb2MoO8", "space_group": "P1", "property": "point defect", "of": {"defect": "interstitial H"}, "method": {"name": "DD-RSH-CAM supercell at one k-point, with the atoms held where r²SCAN left them after a search in PBEsol, and corrected for its size", "program": "VASP 6.6.1, with our DFT code for the band gap and the permittivities, and pydefect 0.10.1 for the correction", "known_error": "Hydrogen's levels were 0.13 eV from measured ones on average in eight semiconductors, though in wide gaps it came out deep where a shallow state is also seen."}, "notes": ["Charges from +1 to −1 were calculated, in a supercell of 88 atoms whose images lie 11.1 Å apart. There, at one mean-value k-point, away from Γ, VASP relaxed eleven defect structures with PBEsol, and then, with r²SCAN, the best at each charge that the defect held. A relaxation stops, often at its first step in the second functional, once it is predicted to gain under 4 meV more in the first or 8 meV in the second, and that gain is counted. One that runs out of steps may have up to 50 meV left. The size correction (after Kumagai and Oba) uses a static permittivity of 11 to 36 by axis.", "VASP then ran DD-RSH-CAM on four of the defect's structures and on the perfect cell, with the atoms held. Those are the states that were stable in r²SCAN or might become so, and the hybrid hasn't tested any other charge. The valence-band top is the perfect cell's highest level, moved by r²SCAN's step from its k-point to the true top, and the gap of 4.4 eV is DD-RSH-CAM's by our DFT code. DD-RSH-CAM's share of exact exchange falls from 100% at short range to 20% at long range, which is the inverse of the crystal's electronic permittivity, and is half way between at 0.4 Å. Where a band edge is made of d levels whose shell isn't full, DD-RSH-CAM's gap can be far too wide: by 1 to 3 eV in the monoxides from MnO to NiO (Liu et al., 2020, J. Phys.: Condens. Matter 32, 015502). In our tests it is 0.7 eV too wide in TiO₂, whose shell is empty, and in LiCoO₂, whose cobalt has no moment, it is 6.5 eV where HSE06 gives 4.2.", "Only its likeliest places were calculated, so a lower one may have been missed. Only the nearest neighbours are listed, so longer bonds may be left out.", "The remaining notes are on the crystal's structure and ground state.", "The gap in r²SCAN is typically 20 to 30% too narrow, by our tests."], "caution": "Some of these results are doubtful; see the notes after them.", "structure": {"cell": {"a": 3.855, "b": 3.982, "c": 10.274, "alpha": 89.59, "beta": 79.19, "gamma": 89.85}, "sites": [["Nb", "1a", 0, 0, 0], ["Nb", "1a", 0.3686, 0.1323, 0.2625], ["Mo", "1a", 0.2764, 0.1532, 0.6317], ["O", "1a", 0.1059, 0.0658, 0.8135], ["O", "1a", 0.238, 0.5828, 0.6315], ["O", "1a", 0.2877, 0.0742, 0.4492], ["O", "1a", 0.3681, 0.5784, 0.2603], ["O", "1a", 0.4761, 0.0607, 0.0486], ["O", "1a", 0.7226, 0.0939, 0.6315], ["O", "1a", 0.8936, 0.072, 0.2135], ["O", "1a", 0.9983, 0.5542, 0.0014]], "relaxed_in": "r²SCAN", "starting_structure": "a calculated one from the Alexandria database"}, "values": {"host_band_gap_eV": 4.36, "stable_charges": [1, 0], "transition_levels": [{"charges": "+1/0", "above_valence_band_eV": 4.18, "below_conduction_band_eV": 0.19}]}, "ground_state": {"method": "r²SCAN", "program": "our DFT code", "energy_above_hull_meV_per_atom": 14, "magnetic_order": "none"}, "notes_on_the_results": {"notes": ["As the Fermi level rises through the gap, the defect's charge goes from +1 to 0. (+1/0) lies 4.18 eV above the valence-band top and 0.19 eV below the conduction-band bottom. No negative state was found to be stable in the gap.", "Counting from the valence-band top, the study from r²SCAN's energies, in HSE06's gap of 3.3 eV, has (+1/0) not settled.", "At a charge of +1, it has 1 O at 0.98 Å. At a charge of 0, with one unpaired electron and 47% of the atoms' spin on one Mo, it has 1 O at 0.99 Å.", "At a charge of 0, DD-RSH-CAM leaves a force of 2.2 eV/Å, net of any in the perfect cell, on an atom, so that state might gain up to some tenths of an eV by relaxing.", "Not every starting structure settled in the search for a distortion that traps an electron at a charge of +1, so a lower state at a charge of 0 may have been missed."]}, "run_times": {"this_property": ["Our DFT code, r²SCAN DFPT permittivity and Born charges with their ground state (11 atoms, 112 k-points, further k-points of its own for the field's response): 19 s on 16 vCPUs (AMD EPYC).", "Our DFT code, RPA@r²SCAN dielectric matrix at one q-point with its ground state (11 atoms, 4 k-points, 646 empty bands, 150 eV screening cutoff): 16 s on 16 vCPUs (AMD EPYC).", "Our DFT code, DD-RSH-CAM single point (11 atoms, 60 k-points): 69 s on 16 vCPUs (AMD EPYC).", "Our DFT code, DD-RSH-CAM's screened stand-in single point with band energies (11 atoms, 60 k-points, bands at 4 k-points): 2.0 min on 16 vCPUs (AMD EPYC).", "Our DFT code, r²SCAN single point (11 atoms, 60 k-points): 9 s on 4 vCPUs (AMD EPYC).", "Our DFT code, HSE06 single point with band energies (11 atoms, 60 k-points, bands at 4 k-points): 82 s on 16 vCPUs (AMD EPYC).", "Our DFT code, r²SCAN single point with band energies (11 atoms, 128 k-points, bands at 4 k-points): 18 s on 4 vCPUs (AMD EPYC).", "Our DFT code, r²SCAN DFPT Γ-point phonons, permittivity and Born charges with their ground state (11 atoms, 112 k-points, further k-points of its own for the field's response): 43 s on 16 vCPUs (AMD EPYC).", "pydefect, finite-size charge corrections, 17 runs: 2 to 6 s each on 4 vCPUs (AMD EPYC), summing to 51 s.", "Its runs, timed or not, include those on the perfect crystal, and the semilocal search for the defect's structures."]}}